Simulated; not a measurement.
{"formula": "NbVCSe2", "space_group": "P3m1", "property": "Bader charges", "method": {"name": "r²SCAN+rVV10, with Bader's analysis of the density", "program": "our DFT code", "known_error": "In our tests on over 100 crystals, our DFT code's and VASP's mean charges of an element differed by 0.01 e in the median, and by about 0.3 e at most, in perchlorates, where our DFT code's match a calculation with all the electrons."}, "notes": ["Sites are numbered by element in the order of the structure's list, and are given only where an element's atoms differ by 0.05 e or more.", "A Bader charge is not an oxidation state: in a salt it's usually smaller, and in an alloy it also counts how the atoms share the space.", "Our own script averages the atoms' charges, and gives any maximum of the density on a bond between two like atoms of a non-metal or metalloid to those atoms.", "Electrons between the atoms, as in an electride, count as an atom's unless the density has a maximum there."], "values": {"mean_charges_e": {"Nb": 1.64, "V": 1.46, "C": -1.82, "Se": -0.64}, "charges_of_unlike_sites_e": {"Se1": -0.59, "Se2": -0.68}, "mean_basin_volumes_Å3": {"Nb": 11.7, "V": 8.6, "C": 11.8, "Se": 24.3}}, "structure": {"cell": {"a": 3.226, "c": 8.951}, "sites": [["Nb", "1a", 0, 0, 0], ["V", "1b", "1/3", "2/3", 0.2473], ["C", "1c", "2/3", "1/3", 0.1349], ["Se", "1a", 0, 0, 0.4348], ["Se", "1b", "1/3", "2/3", 0.7963]], "relaxed_in": "r²SCAN+rVV10", "starting_structure": "a calculated one from the Open Quantum Materials Database"}, "ground_state": {"method": "r²SCAN+rVV10", "program": "our DFT code", "energy_above_hull_meV_per_atom": 95, "magnetic_order": "none"}, "run_times": {"this_property": ["Our DFT code, r²SCAN+rVV10 single point with Bader charges (5 atoms, 1,125 k-points): 24 s on 4 vCPUs (AMD EPYC)."]}}